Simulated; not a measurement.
{"material": "amorphous Nb₅₈La₄₂ oxide", "nominal_atomic_percent": {"La": 13.64, "Nb": 18.83, "O": 67.53}, "how_its_cells_were_made": "The learned potential PET-MAD-S 1.6 cooled 6 melts of about 98 atoms (starting temperature 3700 to 4300 K) at 81 to 94 K/ps, with its pressure corrected to DFT's, to 45% of their starting temperature, and then to 300 K in a few ps. VASP, in r²SCAN+rVV10 without spin, then relaxed each glass's atoms and volume at 0 K. Springs kept the hot anions from pairing. So fast a quench leaves more disorder than a real glass has, and the composition may really crystallise or unmix.", "cells": 6, "density": {"method": "The volume that VASP's r²SCAN+rVV10 gave after the learned potential's quench.", "known_error": "It was 4% from the measured density (root mean square) in 45 oxide glasses and dense films.", "g_per_cm3": 5.26}, "thermal_conductivity": {"method": "Calculated by the harmonic theory of Allen and Feldman, in r²SCAN+rVV10 without spin, by our plane-wave PAW DFT code. That relaxed each cell's atoms again at its volume, to 0.003 eV/Å, and found its force constants by perturbation theory, at 500 eV and Γ. They were interpolated to 4×4×4 wavevectors, with the long-ranged forces of the Born charges. A mode's diffusivity sums its couplings to the others by the heat flux, and we gave that sum's delta function a Gaussian's standard deviation of 0.97 to 1 meV, which is four spacings of the lower half of the modes. The modes have Bose–Einstein statistics, and the structure is frozen at every temperature. Anharmonicity, the long free paths of sound waves, any electrons' heat and a film's interfaces are left out.", "known_error": "It usually reads low, and it failed its check on films. For about 55 bulk oxide glasses at room temperature, it gave a median 0.8 of the measured value, and 0.65 to 1.1 for eight in ten. About a quarter of those were measured as diffusivities, which we multiplied by our own heat capacities. For 19 oxide and nitride films the median was 0.8 too, but that range was 0.5 to 1.6, and it predicted the changes between one laboratory's films no better than assuming none. In–Zn and In–Ga–Zn oxides read 0.45 to 0.75, and no oxide of Hf or Zr could be checked. Other temperatures are nearly unchecked, and the cold values can be much lower still, as Si₃N₄'s was at 100 K.", "numerical_tests": "In tests on three to fourteen oxide cells each, other k-points, a higher cutoff or HSE06 moved the value at 300 K by under 2%. Twice the atoms moved Al₂O₃'s by 2%, and SiO₂'s by −1 ± 8%. VASP's force constants, with our own sum, agreed within 3% in two cells.", "cautions": ["Some of these results are doubtful; see the notes after them."], "at_300_k_w_per_m_k": 0.676, "its_standard_error_over_the_cells": 0.01, "by_cell_at_300_k_w_per_m_k": {"1": 0.718, "2": 0.626, "3": 0.681, "4": 0.68, "5": 0.703, "6": 0.65}, "thermal_diffusivity_at_300_k_mm2_per_s": 0.316, "by_temperature_w_per_m_k": {"100 K": 0.373, "150 K": 0.491, "200 K": 0.574, "250 K": 0.634, "300 K": 0.676, "400 K": 0.731, "500 K": 0.762, "600 K": 0.78}, "notes_on_the_results": {"cautions": ["In cells 1, 2, 3 and 4, some interpolated modes away from Γ are imaginary, and are left out."]}}, "minimum_thermal_conductivity": {"method": "Cahill and Pohl's formula, for comparison, with the speeds of sound from Voigt's averages of VASP's r²SCAN+rVV10 elastic constants. For those a learned potential proposed how the ions follow a strain.", "known_error": "For about 75 oxides and nitrides, the value at 300 K was a median 1.0 times the measured one, and 0.7 to 1.6 for eight in ten. Such cells' Young's moduli average about a fifth under the measured ones, so the speeds are probably a tenth low.", "longitudinal_and_transverse_speeds_km_per_s": [4.31, 2.19], "at_300_k_w_per_m_k": 0.74, "at_high_temperature_w_per_m_k": 0.8}, "thermodynamics": {"method": "Our harmonic sums over the same r²SCAN+rVV10 modes of our DFT code, at constant volume.", "known_error": "They weren't checked against measurements. They leave out anharmonicity, expansion, the glass transition and the configurational entropy.", "heat_capacity_j_per_g_k": {"100 K": 0.189, "150 K": 0.27, "200 K": 0.331, "250 K": 0.375, "300 K": 0.407, "400 K": 0.449, "500 K": 0.473, "600 K": 0.488}, "vibrational_entropy_at_300_k_j_per_k_and_mole_of_atoms": 22.2, "zero_point_energy_mev_per_atom": 64.5}, "vibrations": {"method": "Our sums over the same harmonic r²SCAN+rVV10 modes and Allen–Feldman diffusivities of our DFT code, with the cells pooled. A participation ratio is 1 where all atoms share a mode's energy equally.", "known_error": "They weren't checked against measurements. In four cells of various glasses, VASP's wavenumbers agreed within about 5 cm⁻¹ (root mean square). So small a cell describes the lowest band poorly, and overstates a localised mode's participation ratio.", "columns": ["per cent of the modes", "their mean diffusivity in mm²/s", "per cent of the conductivity at 300 K", "their mean participation ratio at Γ", "per cent of the infrared intensity at Γ, by the Born charges of every cell"], "by_wavenumber_per_cm": {"0 to 50": [3.0, 0.713, 8.8, 0.22, 0.3], "50 to 100": [9.3, 0.463, 17.5, 0.26, 1.3], "100 to 150": [10.4, 0.358, 14.8, 0.33, 3.5], "150 to 200": [10.1, 0.304, 11.9, 0.42, 6.0], "200 to 250": [9.2, 0.267, 9.2, 0.42, 6.1], "250 to 300": [8.3, 0.264, 7.8, 0.4, 7.7], "300 to 350": [7.8, 0.273, 7.1, 0.38, 8.7], "350 to 400": [7.1, 0.251, 5.7, 0.34, 7.0], "400 to 450": [5.8, 0.233, 4.0, 0.28, 6.1], "450 to 500": [4.4, 0.198, 2.4, 0.21, 5.9], "500 to 550": [3.4, 0.188, 1.6, 0.17, 6.9], "550 to 600": [3.6, 0.23, 1.9, 0.18, 9.9], "600 to 650": [3.9, 0.28, 2.2, 0.21, 10.8], "650 to 700": [3.4, 0.31, 2.0, 0.22, 8.2], "700 to 750": [2.4, 0.334, 1.3, 0.24, 5.7], "750 to 800": [2.4, 0.283, 1.0, 0.2, 1.9], "800 to 850": [2.7, 0.177, 0.6, 0.16, 2.2], "850 to 900": [1.8, 0.105, 0.2, 0.09, 1.4], "900 to 950": [0.7, 0.079, 0.1, 0.06, 0.4], "950 to 1000": [0.1, 0.066, 0.0, 0.02, 0.1]}}, "dielectric_response": {"method": "Perturbation theory in r²SCAN+rVV10 by our DFT code, on a shifted 2×2×2 mesh, with the ions' part from the harmonic modes at Γ. One soft mode can dominate that part in a cell, so these are medians over every cell.", "known_error": "These weren't themselves checked against measurements. In 356 oxide cells both constants were a median 2% above those of a method in VASP, whose static constant erred by about 25% against measured oxides. That one was 1.6 to 1.8 times too high for five of nine films with much La or Zr, and only 0.4 to 0.6 of the four highest measured constants, those of Nb₂O₅, SrTa₂O₆, LaLuO₃ and a bismuth borate.", "electronic_dielectric_constant": 4.25, "static_dielectric_constant": 23.7, "mean_born_charges_e": {"La": 4.41, "Nb": 5.44, "O": -2.42}}, "run_times": ["r²SCAN+rVV10 relaxation, perturbation theory with a field and Allen–Feldman sums in our DFT code, 6 runs (98 to 99 atoms): 555 to 651 s each on 16 vCPUs (AMD EPYC)."]}